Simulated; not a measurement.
{"formula": "Rb3Sb", "space_group": "P6_3/mmc", "property": "point defect", "of": {"defect": "Sr on Rb's site", "site": ["Rb", "2b", 0, 0, 0.25]}, "method": {"name": "HSE06 supercell at one k-point, with the atoms held where r²SCAN+rVV10 left them after a search in PBEsol, and corrected for its size", "program": "VASP 6.6.1, with our DFT code for the band gap and the permittivities, and pydefect 0.10.1 for the correction"}, "notes": ["Charges from +1 to −1 were calculated, in a supercell of 48 atoms whose images lie 10.9 Å apart. There, at one mean-value k-point, away from Γ, VASP relaxed eleven defect structures with PBEsol, and then, with r²SCAN+rVV10, the best at each charge that the defect held. A relaxation stops, often at its first step in the second functional, once it is predicted to gain under 4 meV more in the first or 8 meV in the second, and that gain is counted. One that runs out of steps may have up to 50 meV left. The size correction (after Kumagai and Oba) uses a static permittivity of 9.8 to 15.9 by axis. Of two sites it is on the one that is lowest at a charge of +1, by 0.11 eV in PBEsol. Its other charges were started only there, and on another site its levels may differ.", "Only the nearest neighbours are listed, so longer bonds may be left out.", "A shallow level's depth isn't the hybrid's own, since the model takes its mass and permittivity from the study in r²SCAN."], "caution": "Some of these results are doubtful; see the notes after them.", "values": {"host_band_gap_eV": 0.65, "stable_charges": [1, 0], "transition_levels": [{"charges": "+1/0", "above_valence_band_eV": 0.63, "below_conduction_band_eV": 0.02, "kind": "shallow donor"}]}, "structure": {"cell": {"a": 6.306, "c": 11.124}, "sites": [["Rb", "2b", 0, 0, 0.25], ["Rb", "4f", "1/3", "2/3", 0.5837], ["Sb", "2c", "1/3", "2/3", 0.25]], "relaxed_in": "r²SCAN+rVV10", "starting_structure": "a calculated one from the Materials Project"}, "ground_state": {"method": "r²SCAN+rVV10", "program": "our DFT code", "energy_above_hull_meV_per_atom": 0, "magnetic_order": "none"}, "notes_on_the_results": {"notes": ["VASP then ran HSE06 on three of the defect's structures and on the perfect cell, with the atoms held. Those are the states that were stable in r²SCAN or might become so, and the hybrid hasn't tested any other charge. The valence-band top is the perfect cell's highest level, moved by r²SCAN's step from its k-point to the true top, and the gap of 0.6 eV is HSE06's by our DFT code. These values leave out spin–orbit coupling, which narrows the ground state's gap by 0.03 eV.", "As the Fermi level rises through the gap, the defect's charge goes from +1 to 0. (+1/0) is shallow: no deeper state of its electron was found, and a hydrogen-like model with a calculated band mass of 0.17 free-electron masses binds it by roughly 0.017 eV. No negative state was found to be stable in the gap.", "Counting from the valence-band top, the study from r²SCAN+rVV10's energies, in the same gap, has (+1/0) shallow, about 0.017 eV from the conduction-band bottom by a hydrogen-like model.", "At a charge of +1, it has 3 Sb at 3.32 Å and 6 Rb at 4.17 Å, where Rb had 3 Sb at 3.64 Å and 6 Rb at 4.08 Å.", "Another form of this crystal is 3 meV per atom lower, so this one may be unstable to a distortion that this supercell can't hold.", "The remaining notes are on the crystal's structure and ground state.", "In r²SCAN+rVV10, a gap as narrow as this crystal's is often half the real one, or less."], "on_the_method": {"known_error": "Twenty donors' levels were 0.13 eV from measured ones on average, but the eight deeper than 0.1 eV were 0.3 off and the worst 1.2."}}, "run_times": {"this_property": ["Our DFT code, r²SCAN single point, 2 runs (8 atoms): 7 s (32 k-points) and 16 s (144 k-points) on 4 vCPUs (AMD EPYC).", "Our DFT code, r²SCAN single point with band energies, 2 runs (8 atoms, 75 k-points): 15 s (bands at 39 k-points) and 23 s (bands at 56 k-points) on 4 vCPUs (AMD EPYC).", "Our DFT code, HSE06 single point with band energies (8 atoms, 75 k-points, bands at 3 k-points): 1.8 min on 16 vCPUs (AMD EPYC).", "Our DFT code, r²SCAN single point with band energies (8 atoms, 75 k-points, bands at 4 k-points): 8 s on 4 vCPUs (AMD EPYC).", "Our DFT code, r²SCAN DFPT Γ-point phonons, permittivity and Born charges with their ground state (8 atoms, 144 k-points, further k-points of its own for the field's response): 70 s on 16 vCPUs (AMD EPYC).", "Our DFT code, r²SCAN DFPT Γ-point phonons with their ground state (8 atoms, 600 k-points): 84 s on 16 vCPUs (AMD EPYC).", "pydefect, finite-size charge corrections, 12 runs: 2 to 4 s each on 4 vCPUs, summing to 34 s.", "Its runs, timed or not, include those on the perfect crystal, and the semilocal search for the defect's structures."]}}